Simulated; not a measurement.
{"formula": "FeIF3", "space_group": "P2_1/c", "property": "relaxed structure and formation energy", "method": {"name": "r²SCAN+U (U = 2.5 eV on Fe)", "program": "dft", "known_error": "On oxides and halides with a U in our tests, it missed measured formation enthalpies by 0.03 eV per atom and volumes by 1% on average. Its competing phases and elements may have used any of our builds. Put on one zero, their energies agreed within 0.13 meV per atom in nine of ten, but about one magnetic run in fifty ended in another state."}, "notes": ["The values with spin–orbit coupling rest on a further run, with no atom moved and the spins started along c. All the others leave it out.", "The hull is built from a list of measured and predicted phases of these elements, in the same method. Most of those were relaxed by a learned potential and then loosely by DFT, which in a few left the potential's cell as it was.", "The energies of the metals with a U, and of O₂, F₂ and Cl₂, each have a shift that is fitted to measured formation enthalpies.", "In our tests on fluorides of Cr and Co, the method favoured the metal's higher valence by about 0.2 eV per metal atom, which bears on the energy above the hull.", "A label such as F1 counts that element's sites, in the structure's order.", "The formation energy is relative to Fe's fitted energy, solid I₂ and F₂'s fitted energy.", "Our list of phases has no other structure of this formula, so none was compared.", "In our tests on five chlorides and bromides, the gap in r²SCAN with a U was up to 1.5 eV too narrow. We have tested no fluoride, whose gap may be several eV too narrow.", "r²SCAN+U can choose the wrong magnetic order, or give one to a crystal that really has none."], "structure": {"cell": {"a": 8.414, "b": 5.697, "c": 11.135, "beta": 126.17}, "sites": [["Fe", "4e", 0.0319, 0.0118, 0.1504], ["I", "4e", 0.4286, 0.0181, 0.0811], ["F", "4e", 0.0085, 0.7141, 0.508], ["F", "4e", 0.0117, 0.7337, 0.7591], ["F", "4e", 0.297, 0.029, 0.2611]], "relaxed_in": "r²SCAN+U (U = 2.5 eV on Fe)", "before_relaxation": {"source": "a calculated one from the Alexandria database", "space_group": "P2_1/c", "cell": {"a": 8.268, "b": 5.625, "c": 11.401, "beta": 126.58}, "sites": [["Fe", "4e", 0.025, 0.0207, 0.1444], ["I", "4e", 0.4287, 0.0327, 0.0799], ["F", "4e", 0.0169, 0.7221, 0.5151], ["F", "4e", 0.0241, 0.7184, 0.7681], ["F", "4e", 0.3007, 0.0534, 0.2525]]}}, "values": {"formation_energy_eV_per_atom": -1.937, "energy_above_hull_meV_per_atom": 173, "band_gap_eV": 1.27, "gap_is_direct": false, "least_direct_gap_eV": 1.33, "density_g_per_cm3": 3.7, "volume_Å3_per_atom": 21.54, "magnetic_order": "antiferromagnetic", "kind_of_order_is_decided_in_this_method": true, "net_moment_μB_per_formula_unit": 0.0, "formation_energy_with_spin_orbit_eV_per_atom": -1.936, "band_gap_with_spin_orbit_eV": 1.17, "dimensions_of_bonding": 3, "is_polar": false, "nearest_neighbours_Å": {"Fe–F": 1.81, "I–I": 2.7}, "neighbours": {"Fe": "5 F (1 at 1.81, 2 at 1.92 and 2 at 1.96 Å), 1 Fe at 3.07 Å and 1 I at 3.15 Å [FeF₅I octahedron, uneven bonds, angles 77 to 98°]", "I": "1 I at 2.70 Å and 1 Fe at 3.15 Å (I–I–Fe 105°)", "F1": "2 Fe at 1.96 Å (103° apart)", "F2": "2 Fe at 1.92 Å (174° apart)", "F3": "1 Fe at 1.81 Å"}, "lowest_mixture_of_other_formulas": [{"formula": "FeF3", "space_group": "R-3c", "share_of_atoms": 0.8, "formation_energy_eV_per_atom": -2.638, "structure_is_from": "the Materials Project"}, {"formula": "I2", "share_of_atoms": 0.2}], "energy_above_that_mixture_meV_per_atom": 173}, "notes_on_the_results": {"notes": ["DFT reaches this structure both by itself and after a learned potential has taken the relaxation's first steps. No distortion of lower symmetry was looked for, except any that an order of spins or orbitals brings, so the crystal may be unstable against one.", "Through its 1 I and 5 F, Fe shares an edge with 1 Fe, and corners with 2 Fe (Fe–F–Fe 174°).", "The relaxed crystal is itself among the listed phases, one from Alexandria.", "Occupations of the d shells' natural orbitals, out of 1 for each spin, with U = 2.5 eV on Fe: Fe, majority 0.99 × 5 and minority 0.24, 0.19, 0.11, 0.10, 0.07.", "The band gap is indirect, from Γ to the zone-boundary point k = (0.5, 0, 0). The least direct gap lies at Γ. Here k is in the reciprocal axes of the conventional cell."]}, "run_times": {"relaxation_and_ground_state": ["The learned potential PET-OMat, first guess at the structure, which DFT may not use (20 atoms): 10 s on 4 vCPUs (AMD EPYC).", "r²SCAN+U single point, 4 runs (20 atoms): from 25 s (48 k-points, light settings) to 41 s (24 k-points, spin-polarised) on 4 vCPUs (Intel Xeon), summing to 2.4 min.", "r²SCAN+U single point, 31 runs (spin-polarised): from 10 s (40 atoms, 24 k-points, light settings) to 74 s (20 atoms, 100 k-points) on 16 vCPUs, summing to 15 min.", "r²SCAN+U relaxation, 4 runs (20 atoms, spin-polarised): from 23 s (24 k-points, 7 steps) to 2.1 min (48 k-points, 13 steps) on 16 vCPUs, summing to 3.7 min.", "r²SCAN+U single point with band energies, 4 runs (20 atoms, spin-polarised): from 20 s (18 k-points, bands at 14 k-points) to 1.8 min (100 k-points, bands at 11 k-points) on 16 vCPUs (Intel Xeon), summing to 4.6 min.", "r²SCAN+U+SOC single point with band energies (20 atoms, 18 k-points, bands at 14 k-points): 59 s on 16 vCPUs (Intel Xeon).", "Together these used 6.6 vCPU-hours."]}}